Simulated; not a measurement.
{"formula": "Cs2TeCl4F2", "space_group": "I4/mmm", "property": "relaxed structure and formation energy", "method": {"name": "r²SCAN+rVV10", "program": "dft"}, "notes": ["A learned potential took the relaxation's first steps, and DFT finished it. No distortion of lower symmetry was looked for, except any that an order of spins or orbitals brings, so the crystal may be unstable against one.", "The values with spin–orbit coupling rest on a further run, with no atom moved. All the others leave it out.", "The hull is built from a list of measured and predicted phases of these elements, in the same method. Most of those were relaxed by a learned potential and then loosely by DFT, which in a few left the potential's cell as it was.", "The formation energy is relative to bcc Cs, trigonal Te, Cl₂ molecules and F₂ molecules.", "Our list of phases has no other structure of this formula, so none was compared.", "The gap of a halide in r²SCAN+rVV10 is typically 25 to 35% too narrow, by our tests.", "With spin–orbit coupling a gap in r²SCAN+rVV10 is usually too narrow, so it needn't be nearer the real one than the gap without."], "structure": {"cell": {"a": 7.182, "c": 10.09}, "sites": [["Cs", "4d", 0, 0.5, 0.25], ["Te", "2a", 0, 0, 0], ["Cl", "8h", 0.2529, 0.2529, 0], ["F", "4e", 0, 0, 0.2032]], "relaxed_in": "r²SCAN+rVV10", "before_relaxation": {"source": "a calculated one, made by putting other elements into a structure from the Materials Project or the Crystallography Open Database and relaxing it with the learned potential PET-OMat", "space_group": "I4/mmm", "cell": {"a": 7.478, "c": 10.542}, "sites": [["Cs", "4d", 0, 0.5, 0.25], ["Te", "2a", 0, 0, 0], ["Cl", "8h", 0.2447, 0.2447, 0], ["F", "4e", 0, 0, 0.1964]]}}, "values": {"formation_energy_eV_per_atom": -1.928, "energy_above_hull_meV_per_atom": 66, "cohesive_energy_eV_per_atom": 3.16, "band_gap_eV": 2.84, "gap_is_direct": false, "least_direct_gap_eV": 3.17, "density_g_per_cm3": 3.66, "volume_Å3_per_atom": 28.91, "magnetic_order": "none", "formation_energy_with_spin_orbit_eV_per_atom": -1.92, "band_gap_with_spin_orbit_eV": 2.73, "least_direct_gap_with_spin_orbit_eV": 3.05, "dimensions_of_bonding": 3, "is_polar": false, "nearest_neighbours_Å": {"Te–F": 2.05, "Te–Cl": 2.57, "Cs–Cl": 3.58}, "neighbours": {"Cs": "8 Cl at 3.58 Å and 4 F at 3.62 Å [CsCl₈F₄ cuboctahedron]", "Te": "2 F at 2.05 Å (180° apart) and 4 Cl at 2.57 Å [TeF₂Cl₄ octahedron]", "Cl": "1 Te at 2.57 Å and 4 Cs at 3.58 Å", "F": "1 Te at 2.05 Å and 4 Cs at 3.62 Å"}, "lowest_mixture_of_other_formulas": [{"formula": "Cs2TeCl6", "space_group": "Fm-3m", "share_of_atoms": 0.6, "formation_energy_eV_per_atom": -1.615, "structure_is_from": "the Materials Project"}, {"formula": "CsTeF5", "space_group": "Pnma", "share_of_atoms": 0.311, "formation_energy_eV_per_atom": -2.627, "structure_is_from": "the Materials Project"}, {"formula": "CsCl", "space_group": "Pm-3m", "share_of_atoms": 0.089, "formation_energy_eV_per_atom": -2.341, "structure_is_from": "the Materials Project"}], "energy_above_that_mixture_meV_per_atom": 66}, "notes_on_the_results": {"notes": ["No moments survive from a start with parallel spins.", "The band gap is indirect, from the zone-boundary point k = (0.5, 0.5, 0.5) to the zone-boundary point k = (0.5, 0, 0.5). The least direct gap lies at the zone-boundary point k = (0.5, 0, 0.5). Here k is in the reciprocal axes of the conventional cell."], "on_the_method": {"known_error": "On compounds with a large volume per atom in our tests, it missed measured formation enthalpies by 0.06 eV per atom and volumes by 1.7% on average. Its competing phases and elements may have used any of our builds. Put on one zero, their energies agreed within 0.13 meV per atom in nine of ten, but about one magnetic run in fifty ended in another state."}}, "run_times": {"relaxation_and_ground_state": ["The learned potential PET-MAD, first guess at the structure, which DFT may not use (9 atoms): 17 s on 4 vCPUs (Intel Xeon).", "r²SCAN+rVV10 single point, 3 runs (9 atoms): from 7 s (3×3×3 k-mesh) to 16 s (144 k-points) on 4 vCPUs (Intel Xeon), summing to 39 s.", "r²SCAN+rVV10 relaxation (9 atoms, 75 k-points, 6 steps): 15 s on 4 vCPUs (Intel Xeon).", "r²SCAN+rVV10 single point with band energies, 2 runs (9 atoms, 75 k-points): 21 s (bands at 28 k-points) and 22 s (bands at 38 k-points) on 4 vCPUs (Intel Xeon).", "r²SCAN+rVV10+SOC single point with band energies, 2 runs (9 atoms, 3×3×3 k-mesh): 10 s (with a search for the band edges over many further k-points) and 11 s (bands at 11 k-points) on 16 vCPUs (Intel Xeon).", "Together these used 13 vCPU-minutes."]}}